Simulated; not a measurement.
{"formula": "As2Se3", "space_group": "C2/m", "property": "a dopant's or impurity's charge states, levels and formation energy", "of": {"defect": "interstitial Cr"}, "series": ["Guests between the atoms in As2Se3 (C2/m)", "Cr between the atoms in different crystals"], "results": {"r²SCAN+rVV10": {"method": {"name": "r²SCAN+rVV10 supercell at one k-point, searched from several starting structures in PBEsol, with more supplied afterwards, corrected for its size, and set against HSE06's band edges, with the energies of the states that are stable or nearly so from a larger supercell of 100 atoms at four k-points", "program": "VASP 6.6.1 for the supercells and the alignment of the band edges, and our DFT code for the host's permittivities, gap in HSE06 and competing phases, with our own scripts for the search, the relaxations and the size correction", "known_error": "As it's run here, against 10 measured levels of interstitials (all in Si or Ge), this method was 0.08 eV off on average, or 7% of the gap (18% at worst), where guessing mid-gap is 27% off. Any that it didn't find in the gap (2) count as at its edge. That passed our mark. For impurities of all sorts it missed our pass mark in Ge, since it lacked over a fifth of the levels and it often mistook the change from one guest to another: 29 levels were 24% of the gap off on average, and mostly too high. The tests of the method as it's run here weren't blind: the calculation, and our rules for which values count, were refined after results on those cases had been seen, though nothing was fitted to them. Formation energies were checked only for 8 interstitial 3d metals in Si, and were 0.43 eV (16%) from measured ones on average, and mostly too low.", "formation_energies": "They are VASP's, all lowered by 0.03 eV, which is our DFT code's difference from it on single points at a charge of −1, each with its own elements. That is because VASP's PAW files here are lighter."}, "values": {"stable_charges": [3, -1], "further_charges_may_be_stable": true, "transition_levels": [{"charges": "+3/-1", "above_valence_band_eV": 0.48, "below_conduction_band_eV": 0.58}], "formation_energy_with_fermi_level_at_valence_band_top_eV": {"+3": 0.2, "+2": 0.74, "+1": 1.39, "0": 1.92, "-1": 2.11, "-3": 4.7}, "formation_energy_with_fermi_level_in_mid_gap_eV": 1.58, "growth_for_these_energies": {"favours_the_defect": "most", "chemical_potentials_from_elements_at_0_K_eV": {"Cr": -1.87}, "in_equilibrium_with": ["elemental As", "solid CrAsSe₃ (structure by analogy)"]}, "unpaired_electrons": {"+3": 3, "-1": 3}, "capture_of_a_carrier": {"charge_before": 2, "captures": "hole", "zero_phonon_line_eV": 0.55, "mean_phonon_energy_meV": null, "huang_rhys_factor": null, "classical_barrier_to_nonradiative_capture_eV": null, "emission_peak_if_radiative_eV": null, "emission_width_at_300_K_eV": null}}, "bader_charges": {"method": "Bader's partition of r²SCAN+rVV10's density in our DFT code, on VASP's structures and spins, in units of e. They are usually much smaller than formal charges.", "by_the_cell's_charge": {"+3": {"guest": 1.25, "nearest_neighbours": [{"element": "As", "count": 1, "mean_charge": 0.63, "in_the_perfect_crystal": 0.66}, {"element": "Se", "count": 6, "mean_charge": -0.47, "in_the_perfect_crystal": -0.4}]}, "−1": {"guest": 1.21, "nearest_neighbours": [{"element": "Se", "count": 6, "mean_charge": -0.54, "in_the_perfect_crystal": -0.4}]}}}, "second_code": {"method": "Our DFT code repeated the stable states in r²SCAN+rVV10 as single points on VASP's structures and spins, with its own PAW files and its own energies of the elements. It then searched each for a lower electronic state, with the spin free and the atoms held. The structures, the band edges, any change in a larger supercell and any hydrogen-like estimate are taken from the first calculation, so those aren't checked.", "levels_above_valence_band": {"(+3/−1)": {"VASP_eV": 0.48, "dft_eV": 0.48, "difference_as_percent_of_the_gap": 0.1}}, "formation_energy_from_the_elements_in_mid_gap": {"VASP_eV": -0.26, "dft_eV": -0.29, "difference_as_percent": -11.0}, "search_by_charge": {"+3": "It found no state more than 0.05 eV lower.", "−1": "It found no state more than 0.05 eV lower."}}}, "HSE06": {"method": {"name": "HSE06 supercell at one k-point, with the atoms relaxed from where r²SCAN+rVV10 left them after a search in PBEsol, and also from where the other hybrid did, and from the structures that were supplied afterwards, and corrected for its size, with r²SCAN+rVV10's changes of energy in a larger supercell of 100 atoms at four k-points", "program": "Our DFT code, after the semilocal runs in VASP 6.6.1, with our own scripts for the search, the relaxations and the size correction", "known_error": "As it's run here, against 9 measured levels of interstitials (all in Si or Ge), this method was 0.13 eV off on average, or 12% of the gap (28% at worst), where guessing mid-gap is 26% off. Any that it didn't find in the gap (2) count as at its edge. That missed our pass mark, since it lacked over a fifth of the levels. It gave no value for 1 more. For impurities of all sorts it missed our pass mark in Ge, since it lacked over a fifth of the levels and it often mistook the change from one guest to another: 30 levels were 24% of the gap off on average, and mostly too high. The tests of the method as it's run here weren't blind: the calculation, and our rules for which values count, were refined after results on those cases had been seen, though nothing was fitted to them."}, "values": {"host_band_gap_eV": 1.02, "stable_charges": [3, -1], "transition_levels": [{"charges": "+3/-1", "above_valence_band_eV": 0.5, "below_conduction_band_eV": 0.52}], "further_charges_may_be_stable": true}}, "DD-RSH-CAM": {"method": {"name": "DD-RSH-CAM supercell at one k-point, with the atoms relaxed from where r²SCAN+rVV10 left them after a search in PBEsol, and from the structures that were supplied afterwards, and corrected for its size, with r²SCAN+rVV10's changes of energy in a larger supercell of 100 atoms at four k-points", "program": "Our DFT code, after the semilocal runs in VASP 6.6.1, with our own scripts for the search, the relaxations and the size correction", "known_error": "As it's run here, against 9 measured levels of interstitials (all in Si or Ge), this method was 0.23 eV off on average, or 20% of the gap (54% at worst), and mostly too high, where guessing mid-gap is 26% off. Any that it didn't find in the gap (2) count as at its edge. That missed our pass mark, since it lacked over a fifth of the levels. It gave no value for 1 more. For impurities of all sorts it missed our pass mark in Ge, since it lacked over a fifth of the levels and it often mistook the change from one guest to another: 30 levels were 23% of the gap off on average, and mostly too high. The tests of the method as it's run here weren't blind: the calculation, and our rules for which values count, were refined after results on those cases had been seen, though nothing was fitted to them."}, "values": {"host_band_gap_eV": 0.94, "stable_charges": null, "transition_levels": [{"charges": "+3/+2", "above_valence_band_eV": 0.19, "below_conduction_band_eV": 0.75}, {"charges": "+2/-1", "above_valence_band_eV": null, "below_conduction_band_eV": null}], "capture_of_a_carrier": {"charge_before": 3, "captures": "electron", "zero_phonon_line_eV": 0.75, "mean_phonon_energy_meV": null, "huang_rhys_factor": null, "classical_barrier_to_nonradiative_capture_eV": null, "emission_width_at_300_K_eV": null}}}}, "formation_energy_from_the_elements_in_mid_gap": {"about": "The guest comes from its element at 0 K, and any atom that it replaces returns to its own, so no compound limits their chemical potentials. The Fermi level is in the middle of HSE06's gap, and each method has its own lowest charge there. The elements have r²SCAN's structures and magnetic orders in each method, but for weak moments and moves worth under 0.05 eV, and any change that r²SCAN found in a larger supercell is added in each, unless the notes on HSE06 say otherwise. Unless it's noted otherwise, the r²SCAN and rev-vdW-DF2 values are VASP's, shifted by our DFT code's difference from it on single points in r²SCAN. The HSE06 value comes from the same code and supercells as its levels, with no dispersion forces. The rev-vdW-DF2 value comes from single points in VASP on r²SCAN's structures and spins, at each charge within 0.5 eV of the lowest in r²SCAN. HSE06's and rev-vdW-DF2's formation energies haven't been checked against measurements. The charge in mid-gap is −1 in r²SCAN+rVV10, −1 in HSE06, +2 in rev-vdW-DF2. HSE06's value rests on elemental Cr, and a hybrid is poorly suited to a magnetic metal.", "r²SCAN+rVV10": {"program": "VASP, shifted towards our DFT code", "charge": -1, "energy_eV": -0.29}, "HSE06": {"program": "our DFT code", "charge": -1, "energy_eV": -0.64, "by_charge_with_fermi_level_at_valence_band_top_eV": {"+3": -2.13, "−1": -0.13}}, "rev-vdW-DF2": {"program": "VASP, shifted towards our DFT code", "charge": 2, "energy_eV": 0.34}, "agreement": {"on_the_sign": "they disagree", "spread_eV": 0.98, "spread_as_percent_of_the_mean_size": 231}}, "explaining_quantities": {"about": "These are for the first supercell, and the charges that came out stable, except those whose energy is only an estimate. Each functional relaxes from the last one's structure, and stops once it's predicted to gain under 8 meV more (16 in r²SCAN, after its first step), so distances may be a few hundredths of an Å off its own minimum, or still the last one's. One k-point can split bonds that should be equal, by as much as 6% for a soft centre in a narrow gap, and so a splitting of that size doesn't show a real distortion. A guest's move off its site may be false too. Orbitals are Kohn–Sham ones at the supercell's one k-point, which misses the band edges, and count from that functional's own valence-band top with no correction for the cell's charge, so they aren't transition levels. The nearest atoms needn't all be bonded.", "host_band_edges_on_r²SCAN+rVV10's_structure_with_the_mean_potentials_aligned": {"r²SCAN+rVV10": {"valence_band_top_eV": 0.0, "conduction_band_bottom_eV": 0.74}, "HSE06": {"valence_band_top_eV": -0.15, "conduction_band_bottom_eV": 0.91}}, "host_static_permittivity_in_r²SCAN_principal_values": [13.2, 77.5, 100.7], "r²SCAN+rVV10": {"moments_and_shares": "within VASP's atomic spheres", "by_charge": {"+3": {"nearest_atoms_Å": {"Se": [2.55, 2.56, 2.56, 2.6, 2.67, 2.67], "As": [2.87]}, "largest_move_of_a_host_atom_Å": 2.66, "the_cell's_moment_μB": 3, "moment_on_the_guest_μB": 2.82, "highest_filled_orbital": {"eV": -0.13, "percent_on_the_guest": 4}, "lowest_empty_orbital": {"eV": 0.92, "percent_on_the_guest": 2}}, "-1": {"nearest_atoms_Å": {"Se": [2.47, 2.53, 2.54, 2.59, 2.59, 2.6]}, "largest_move_of_a_host_atom_Å": 4.58, "the_cell's_moment_μB": 3, "moment_on_the_guest_μB": 2.77, "highest_filled_orbital": {"eV": -0.08, "percent_on_the_guest": 2}, "lowest_empty_orbital": {"eV": 1.13, "percent_on_the_guest": 25}}}}, "HSE06": {"moments_and_shares": "Hirshfeld's and Voronoi's, in our DFT code", "by_charge": {"+3": {"nearest_atoms_Å": {"Se": [2.53, 2.57, 2.57, 2.62, 2.64, 2.64], "As": [2.88]}, "largest_move_of_a_host_atom_Å": 2.67, "the_cell's_moment_μB": 3, "moment_on_the_guest_μB": 3.1, "highest_filled_orbital": {"eV": -0.16, "percent_on_the_guest": 1}, "lowest_empty_orbital": {"eV": 1.33, "percent_on_the_guest": 1}}, "-1": {"nearest_atoms_Å": {"Se": [2.47, 2.53, 2.53, 2.56, 2.58, 2.59]}, "largest_move_of_a_host_atom_Å": 4.63, "the_cell's_moment_μB": 3, "moment_on_the_guest_μB": 3.04, "highest_filled_orbital": {"eV": -0.15, "percent_on_the_guest": 1}, "lowest_empty_orbital": {"eV": 1.53, "percent_on_the_guest": 10}}}}, "DD-RSH-CAM": {"moments_and_shares": "Hirshfeld's and Voronoi's, in our DFT code", "by_charge": {"+3": {"is_settled": false, "nearest_atoms_Å": {"Se": [2.56, 2.58, 2.59, 2.62, 2.67, 2.67], "As": [2.93]}, "largest_move_of_a_host_atom_Å": 2.68, "the_cell's_moment_μB": 3, "moment_on_the_guest_μB": 3.22, "highest_filled_orbital": {"eV": -0.16, "percent_on_the_guest": 1}, "lowest_empty_orbital": {"eV": 1.2, "percent_on_the_guest": 1}}, "+2": {"is_settled": false, "nearest_atoms_Å": {"Se": [2.6, 2.6, 2.62, 2.62, 2.81, 2.81], "As": [3.18, 3.19]}, "largest_move_of_a_host_atom_Å": 0.18, "the_cell's_moment_μB": 4, "moment_on_the_guest_μB": 3.74, "highest_filled_orbital": {"eV": -0.06, "percent_on_the_guest": 4}, "lowest_empty_orbital": {"eV": 1.35, "percent_on_the_guest": 0}}, "-1": {"is_settled": false, "nearest_atoms_Å": {"Se": [2.5, 2.56, 2.56, 2.6, 2.6, 2.61]}, "largest_move_of_a_host_atom_Å": 4.6, "the_cell's_moment_μB": 3, "moment_on_the_guest_μB": 3.18, "highest_filled_orbital": {"eV": -0.11, "percent_on_the_guest": 1}, "lowest_empty_orbital": {"eV": 1.4, "percent_on_the_guest": 10}}}}}, "structure": {"host": {"relaxed_in": "r²SCAN+rVV10", "relaxed_by": "our DFT code", "cell": {"a": 13.681, "b": 3.733, "c": 9.505, "beta": 94.74}, "sites": [["As", "4i", 0.1153, 0, 0.4327], ["As", "4i", 0.2954, 0, 0.8623], ["Se", "4i", 0.131, 0, 0.966], ["Se", "4i", 0.2728, 0, 0.3345], ["Se", "4i", 0.4666, 0, 0.7111]], "starting_structure": "a measured one from the Crystallography Open Database"}, "defect_in_r²SCAN+rVV10": {"supercell_vectors_Å": [[-0.808, 0.0, 9.471], [6.841, -9.333, 0.016], [6.841, 9.333, 0.016]], "the_16_nearest_atoms_from_the_guest_by_charge_Å": {"+3": [["Se", -2.28, 0.0, 1.14], ["Se", 0.79, -1.81, 1.63], ["Se", 0.79, 1.81, 1.63], ["Se", 2.25, 0.0, -1.3], ["Se", -0.97, 1.79, -1.72], ["Se", -0.97, -1.8, -1.71], ["As", -2.57, 0.0, -1.27], ["As", 1.49, 1.8, -2.87], ["As", 1.49, -1.8, -2.88], ["As", -1.32, -2.13, 2.79], ["As", -1.31, 2.13, 2.8], ["As", -0.1, 3.89, -0.12], ["As", -0.1, -3.89, -0.12], ["As", 1.96, 0.0, 3.75], ["Se", 2.26, -3.73, -1.23], ["Se", 2.27, 3.74, -1.22]], "-1": [["Se", -2.0, -0.09, 1.45], ["Se", 1.77, 0.37, -1.77], ["Se", -1.13, 1.7, -1.51], ["Se", 1.25, 1.59, 1.61], ["Se", -0.91, -1.88, -1.53], ["Se", 1.16, -1.82, 1.44], ["As", -0.97, 1.65, 3.06], ["As", 3.52, -0.79, -0.47], ["As", 0.4, 3.59, 0.44], ["As", -1.09, -1.93, 2.9], ["As", 0.18, -3.83, 0.21], ["As", -3.25, -1.94, -0.77], ["As", -3.48, 1.6, -0.91], ["Se", 2.59, -2.48, -2.05], ["As", -1.7, -0.16, -3.86], ["Se", -1.82, 3.55, 1.41]]}}}, "notes": {"on all the methods": ["Charges from +6 to −3 were calculated, in a supercell of 50 atoms whose images lie 9.5 Å apart. There, at one mean-value k-point, away from Γ, VASP relaxed 224 defect structures with PBEsol, and then, with r²SCAN+rVV10, the best at each charge that the defect held. A relaxation stops, often at its first step in the second functional, once it is predicted to gain under 4 meV more in the first or 8 meV in the second (16 after its first step), and that gain is counted. One that runs out of steps may have up to 50 meV left. The size correction (after Kumagai and Oba) uses a static permittivity of 13 to 101 by axis. Of the structures in PBEsol, 84 began from random places, at charges of +3, +2, +1, 0, −1, −2 and −3, and eight of these came to no usable end. Where PBEsol left other forms near the best there, the lowest few were relaxed in r²SCAN+rVV10 too. Last, 21 in PBEsol began from the best structure of a nearby charge. That stage, with its finds carried to nearby charges, lowered the first supercell's own state by 0.62 eV at 0 and 0.37 eV at −1. Since the first supercell's size can decide between close structures, two more of them, at charges of +3 and −1, were relaxed in r²SCAN+rVV10 in a larger one too. No clearly lower state came of that. Afterwards the best structure was relaxed again in r²SCAN+rVV10 with another net moment: 2 μB at +6 and 2 μB at −2. Such starting structures were picked by the spins that a hybrid or a second code had found in a first pass, by close d orbitals, or by the next charge's new spin. That gave a lower state, in the first supercell by 0.90 eV at −2 (from 0 to 2 μB). After all that, five more structures were supplied, since other runs of ours suggested a lower state or a further stable charge. At −3 there was one from an earlier pass of this study, which only a hybrid had reached. At +3, +1 and 0 there were three that we had reached by relaxations, at this charge or others, from a starting structure with the guest in a host atom's place and that atom beside it. At −1 there was one that we had reached by relaxations, at this charge or others, from a structure that our searches by DFT had found for another guest in this crystal. Each was relaxed in r²SCAN+rVV10 in the first supercell and, if it was sound there, in the larger one, which decides. That lowered r²SCAN+rVV10's own state by 0.18 eV at +3, 0.13 eV at +1, 0.33 eV at 0, 1.15 eV at −1 and 0.74 eV at −3. Each form that we had reached so was also tried in PBEsol at any nearby charge where it seemed promising, and only the best were supplied.", "But for what was supplied, only its likeliest places and some random ones were calculated, so a lower one may have been missed.", "A guest that takes a host atom's site, and leaves that atom between the others, can count as this defect too, but the search often misses such forms. The values aren't compared with those of the two as separate defects, which may cost less.", "At a charge of +3 and −1 it has in effect taken one As's site in the first supercell, so the atom without a site is the host's.", "Only the nearest neighbours are listed, so longer bonds may be left out.", "Every value leaves out spin–orbit coupling, which in r²SCAN+rVV10 hardly changes the host's gap.", "The host was relaxed with its symmetry kept. On a coarser k-mesh that both codes took, VASP's gap with the supercell's PAW files differs from our DFT code's in HSE06 by −0.013 eV (−1.2%), and in DD-RSH-CAM by +0.009 eV (+0.9%).", "DD-RSH-CAM's share of exact exchange comes from the electronic permittivity in r²SCAN, and wasn't made self-consistent. Fitted to the screening in the random-phase approximation on r²SCAN's bands, its inverse range is 1.22 Å⁻¹.", "The search can still miss a lower structure. In 91 settled defects of a random sample, twelve further random starting structures at each charge that they held lowered the least energy at some Fermi level by over 0.1 eV in 11, in r²SCAN's first supercell. The median of those falls was 0.4 eV (17% of the gap), and the largest 1.9 eV. Counting unstable charges too, 27 of 424 states fell by over 0.1 eV. This record's values include no such further random structures.", "At a charge of −1, the search's last stage replaced its earlier state, for a gain of under 0.5 eV. That earlier state could still be the lower in a larger supercell or a hybrid.", "To scale any error here, 0.1 eV is 9.4% of this crystal's gap in HSE06. The tests and other runs of ours that the methods' notes cite mostly used earlier builds of the programs."], "on r²SCAN+rVV10": ["Aligned by the mean electrostatic potential, HSE06's valence-band top lies 0.15 eV below r²SCAN+rVV10's, and its conduction-band bottom 0.17 eV above r²SCAN+rVV10's, whose gap is 0.74 eV with the supercell's settings. Unless it is said below, a deep level stays put while those edges move, so its depth changes by that edge's shift.", "With r²SCAN+rVV10, VASP also relaxed the states that are stable or nearly so in a larger supercell, of 100 atoms whose images lie 13.7 Å apart, and corrected them likewise. That changed their energies by +0.41 eV at +3, +0.01 eV at +2, +0.26 eV at +1, +0.31 eV at 0, +0.44 eV at −1, −0.05 eV at −2 and +0.01 eV at −3. In that cell they and the perfect crystal were last relaxed with four k-points in place of one, which by itself changed their energies by up to 0.11 eV, except that a state with a trapped or a widely spread carrier kept one, and takes that change from a state without it. The results include those changes, while the structures and the relaxation that follows a capture are the first cell's. Any other charge takes the change of the nearest one that was repeated. Counting from the valence-band top, the first cell alone gave (+3/−1) at 0.47 eV. A still larger cell might move the formation energy by up to as much again, either way.", "Where one more hole or electron leaves the structure and the other spins much as they were, the number of such carriers that are taken to move with their band edge grows by at most one, and beyond the stable charges it doesn't fall. ", "The level (+3/−1) takes more than one electron at once (negative U), and there the charge +2 lies 0.07 eV higher, +1 lies 0.23 eV higher and 0 lies 0.29 eV higher.", "At a charge of +3, with three unpaired electrons and 88% of the atoms' spin on one Cr, it has 6 Se at 2.55 to 2.67 Å and 1 As at 2.87 Å, and one As atom has moved 2.7 Å away from it. At a charge of −1, with three unpaired electrons and 88% of the atoms' spin on one Cr, it has 6 Se at 2.47 to 2.60 Å, and one As atom has moved 4.6 Å away from it.", "From its element at 0 K, whatever else that would form, it costs 1.87 eV less.", "At a charge of +2 the defect can capture a hole from the valence-band top, which frees 0.55 eV. The atoms then rearrange, by 35.2 amu^½ Å in mass-weighted distance, and give 0.51 eV to phonons, so the emission peaks at 0.04 eV. Of that relaxation, 0.05 eV is the correction for the cell's size, mostly for the ions' polarisation beyond it. The motion and its forces are only those within the cell. An atom moves by 1.5 Å or more, even to the nearest copy of the final structure. Any error in HSE06's gap passes into these energies. So this capture's relaxation may include a step from one well to another, which one pair of parabolas doesn't describe, and no phonon energy, Huang–Rhys factor, barrier or width is given. This capture is at the level (+3/+2), 0.55 eV above the valence-band top and 0.51 eV below the conduction-band bottom. That isn't among the levels above, since the state at a charge of +2 misses being stable by 0.07 eV where it comes nearest. In that state, with four unpaired electrons and 90% of the atoms' spin on one Cr, it has 6 Se at 2.57 to 2.73 Å. This isn't the light of a transition within Cr's own d or f shells, which wasn't calculated. By these energies so much of what the capture frees goes to phonons that it would hardly give light, so its peak is only for information. In our tests of an earlier version of this method in GaN, emission peaks were 0.15 to 0.9 eV too low, or 4 to 26% of its gap. This capture's relaxation rests on one k-point in the first supercell, and has no usable check on more. The guest has a host atom's site at a charge of +3 but not at +2, so the zero-phonon line and any relaxation energy include that rearrangement, which a capture may not bring about.", "At a charge of −1, −2 and −3 at least one starting structure didn't settle, or moved atoms too far out for this cell, and is left out. Where Cr has a partly filled d or f shell, its levels are less sure, since r²SCAN misplaces such a shell.", "With the Fermi level at the valence-band top, the formation energy is 1.48 eV at a charge of +6 and 1.44 eV at +5. By these runs those charges are never stable, and in a larger cell the defect may not keep them.", "At a charge of +4, where it isn't stable, the last carriers may be the band's own, which only so small a cell holds near the defect.", "The search was cut short on the side of more negative charges, so one that isn't counted may be stable near the conduction band.", "The chemical potentials rest on energies at 0 K in r²SCAN+rVV10, by our DFT code, of the elements, the host and any competing phases, each relaxed within its symmetry and searched for lower magnetic states in small cells. Those phases were picked from lists of known and predicted crystals by earlier calculations and learned potentials' estimates, so one may have been missed. Unmeasured cells that seem to be only the host with a little of the guest weren't counted.", "The potentials depend on a compound of which our lists have no measured structure. If it isn't really so stable, the defect would usually cost less.", "By these energies, which may misrank them, this crystal lies at least 14 meV per atom above another form of its formula. Competing phases that are at least four fifths that formula were raised by as much for that part of their atoms, or that difference would count many times over."], "on HSE06": ["Our DFT code then relaxed the perfect cell and 18 of the defect's structures in HSE06, on the same lattice but without dispersion forces. The perfect cell's atoms moved by up to 0.03 Å, which gained 0.09 eV, and the defect's structures were given the same moves beforehand. The valence-band top and the gap of 1.02 eV are HSE06's by our DFT code for the crystal's own cell, whose atoms were relaxed likewise, but on a k-mesh and with its symmetry kept. That narrowed the gap by 0.04 eV.", "At each structure's end our DFT code searched for a lower electronic state, with the net spin free. The atoms were held in that search, so it can miss a state that is lower only once they have moved. At a charge of +6 the state that counts is that search's, with opposed moments and no net spin, and lies 0.80 eV below the state with no net spin from which the search began, which is part of its gain on relaxing.", "At a charge of −3 the defect was also relaxed from the structure and spin that it has in DD-RSH-CAM, which gave the state that counts, whose gain on relaxing is from there. Last, this hybrid relaxed the defect straight from each supplied structure. At +3, +1, 0 and −1 that gave the state that counts, whose gain on relaxing is from there. At −3 that gave no clearly lower state that is counted.", "With r²SCAN+rVV10, VASP also relaxed the states that are stable or nearly so in a larger supercell, of 100 atoms whose images lie 13.7 Å apart, and corrected them likewise. That changed their energies by +0.41 eV at +3, +0.01 eV at +2, +0.26 eV at +1, +0.31 eV at 0, +0.44 eV at −1, −0.05 eV at −2 and +0.01 eV at −3. In that cell they and the perfect crystal were last relaxed with four k-points in place of one, which by itself changed their energies by up to 0.11 eV, except that a state with a trapped or a widely spread carrier kept one, and takes that change from a state without it. HSE06 wasn't run in that cell, and its energies at those charges are given the same changes. Any other charge takes the change of the nearest one that was repeated.", "As the Fermi level rises through the gap, the defect's charge goes from +3 to −1. (+3/−1) lies 0.50 eV above the valence-band top and 0.52 eV below the conduction-band bottom. It takes more than one electron at once (negative U), and there the charge +2 lies 0.15 eV higher, +1 lies 0.46 eV higher and 0 lies 0.43 eV higher.", "At a charge of +3, with three unpaired electrons and 90% of the atoms' spin on one Cr, it has 6 Se at 2.53 to 2.64 Å and 1 As at 2.88 Å, and one As atom has moved 2.7 Å away from it. At a charge of −1, with three unpaired electrons and 90% of the atoms' spin on one Cr, it has 6 Se at 2.47 to 2.59 Å, and one As atom has moved 4.6 Å away from it.", "The defect's own relaxation in HSE06 gained 0.91 eV at +6, 0.08 eV at +5, 0.07 eV at +4, 0.06 eV at +3, 0.03 eV at +2, 0.04 eV at +1, 0.15 eV at 0, 0.12 eV at −1, 0.10 eV at −2 and 0.69 eV at −3.", "The following capture's numbers are only for information, and aren't settled, since one of its two states isn't counted as stable. At a charge of +2 the defect can capture a hole from the valence-band top, which frees 0.65 eV. The atoms then rearrange, by 35.4 amu^½ Å in mass-weighted distance, and give 0.87 eV to phonons, which is more than that, so it gives off no light. Of that relaxation, 0.09 eV is the correction for the cell's size, mostly for the ions' polarisation beyond it. The motion and its forces are only those within the cell. An atom moves by 1.5 Å or more, even to the nearest copy of the final structure. Any error in HSE06's gap passes into these energies. So this capture's relaxation may include a step from one well to another, which one pair of parabolas doesn't describe, and no phonon energy, Huang–Rhys factor, barrier or width is given. This capture is at the level (+3/+2), 0.65 eV above the valence-band top and 0.37 eV below the conduction-band bottom. That isn't among the levels above, since the state at a charge of +2 misses being stable by 0.15 eV where it comes nearest. In that state, with four unpaired electrons and 91% of the atoms' spin on one Cr, it has 6 Se at 2.58 to 2.78 Å. The guest has a host atom's site at a charge of +3 but not at +2, so the zero-phonon line and any relaxation energy include that rearrangement, which a capture may not bring about.", "At a charge of −1, −2 and −3 at least one starting structure didn't settle, or moved atoms too far out for this cell, and is left out. Where Cr has a partly filled d or f shell, its levels are less sure, since its starting structures and spins come mostly from semilocal functionals, and a hybrid too can misplace such a shell.", "The search was cut short on the side of more negative charges, so one that isn't counted may be stable near the conduction band."], "on DD-RSH-CAM": ["Our DFT code then relaxed the perfect cell and 17 of the defect's structures in DD-RSH-CAM, on the same lattice but without dispersion forces. The perfect cell's atoms moved by up to 0.02 Å, which gained 0.05 eV, and the defect's structures were given the same moves beforehand. The valence-band top and the gap of 0.94 eV are DD-RSH-CAM's by our DFT code for the crystal's own cell, whose atoms were relaxed likewise, but on a k-mesh and with its symmetry kept. That narrowed the gap by 0.02 eV. DD-RSH-CAM's share of exact exchange falls from 100% at short range to 6% at long range, which is the inverse of the crystal's electronic permittivity, and is half way between at 0.4 Å.", "At each structure's end our DFT code searched for a lower electronic state, with the net spin free. The atoms were held in that search, so it can miss a state that is lower only once they have moved. At a charge of +6 the state that counts is that search's, with opposed moments and no net spin, and lies 2.31 eV below the state with no net spin from which the search began, which is part of its gain on relaxing. At a charge of 0 the state that counts is that search's, with four unpaired electrons, and lies 0.06 eV below the state with two unpaired electrons from which the search began, which is part of its gain on relaxing.", "Last, this hybrid relaxed the defect straight from each supplied structure. At +3, 0, −1 and −3 that gave the state that counts, whose gain on relaxing is from there. At +1 that gave no clearly lower state that is counted.", "With r²SCAN+rVV10, VASP also relaxed the states that are stable or nearly so in a larger supercell, of 100 atoms whose images lie 13.7 Å apart, and corrected them likewise. That changed their energies by +0.41 eV at +3, +0.01 eV at +2, +0.26 eV at +1, +0.31 eV at 0, +0.44 eV at −1, −0.05 eV at −2 and +0.01 eV at −3. In that cell they and the perfect crystal were last relaxed with four k-points in place of one, which by itself changed their energies by up to 0.11 eV, except that a state with a trapped or a widely spread carrier kept one, and takes that change from a state without it. DD-RSH-CAM wasn't run in that cell, and its energies at those charges are given the same changes. Any other charge takes the change of the nearest one that was repeated. But the hybrid's state takes +0.03 eV at +1 instead, which is r²SCAN+rVV10's change for another of its structures or spins.", "As the Fermi level rises through the gap, the defect's charge seems to go from +3 to +2, then −1. (+3/+2) lies 0.19 eV above the valence-band top and 0.75 eV below the conduction-band bottom. (+2/−1) isn't settled: at a charge of +1, a further electron may well be held like the one before it, but this method can't show by how much. Whatever that state's energy, the charges +2 and 0 cross 0.82 eV above the valence-band top and 0.12 eV below the conduction-band bottom. The charge of −1 may not be stable at all, since the state at a charge of +1 may lie lower.", "Counting from the valence-band top, the study from r²SCAN+rVV10's energies, in HSE06's gap of 1.1 eV, has (+3/−1) at 0.48 eV. That puts (+3/−1) 0.58 eV below HSE06's conduction-band bottom.", "At a charge of +3, with three unpaired electrons and 89% of the atoms' spin on one Cr, it has 6 Se at 2.56 to 2.67 Å and 1 As at 2.93 Å, and one As atom has moved 2.7 Å away from it. At a charge of +2, with four unpaired electrons and 93% of the atoms' spin on one Cr, it has 6 Se at 2.60 to 2.81 Å. At a charge of −1, with three unpaired electrons and 89% of the atoms' spin on one Cr, it has 6 Se at 2.50 to 2.61 Å, and one As atom has moved 4.6 Å away from it.", "The defect's own relaxation in DD-RSH-CAM gained 2.46 eV at +6, 0.36 eV at +5, 0.11 eV at +4, 0.04 eV at +3, 0.07 eV at +2, 0.11 eV at +1, 0.13 eV at 0, 0.04 eV at −1, 0.22 eV at −2 and 0.06 eV at −3.", "At a charge of +3 the defect can capture an electron from the conduction-band bottom, which frees 0.75 eV. The atoms then rearrange, by 35.5 amu^½ Å in mass-weighted distance, and give 0.37 eV to phonons, so the emission peaks at 0.38 eV. Of that relaxation, 0.04 eV is the correction for the cell's size, mostly for the ions' polarisation beyond it. The motion and its forces are only those within the cell. An atom moves by 1.5 Å or more, even to the nearest copy of the final structure. Any error in DD-RSH-CAM's gap passes into these energies. So this capture's relaxation may include a step from one well to another, which one pair of parabolas doesn't describe, and no phonon energy, Huang–Rhys factor, barrier or width is given. With the atoms held, the captured electron's level lies near its band as the supercell's own run has that, which needn't be at the edge from which these energies count. So it may be mixed with that band's states, which would weaken the forces, and the phonons' energy, the Huang–Rhys factor and any emission's width aren't settled. This isn't the light of a transition within Cr's own d or f shells, which wasn't calculated. This hybrid's light, as it's calculated here, wasn't checked against measurement. This capture's relaxation rests on one k-point in the first supercell, and has no usable check on more. The guest has a host atom's site at a charge of +3 but not at +2, so the zero-phonon line and any relaxation energy include that rearrangement, which a capture may not bring about.", "At a charge of −1, −2 and −3 at least one starting structure didn't settle, or moved atoms too far out for this cell, and is left out. Where Cr has a partly filled d or f shell, its levels are less sure, since its starting structures and spins come mostly from semilocal functionals, and a hybrid too can misplace such a shell. That near the valence-band top, and at so high a charge, (+3/+2) may not lie in the gap at all, given the error of the correction for the cell's size.", "These further numbers aren't settled. By DD-RSH-CAM's own states, at +6, +5, +4, +3, +2, +1, 0, −1, −2 and −3, (+2/−1) lies 0.36 eV below the conduction-band bottom, and (+2/+1) lies 0.04 eV inside the conduction band. The energy of so spread an electron depends on the cell. At its one k-point, the perfect crystal's lowest empty level lies 0.32 eV above the conduction-band bottom, and the electron gains up to 0.10 eV by exchange with itself."]}, "run_times": ["HSE06 single point, with a search for lower states, in our DFT code (50 atoms): 370 s on 8 vCPUs (Intel Xeon).", "HSE06 relaxation, with a search for lower states, in our DFT code, 17 runs (50 to 51 atoms): 596 to 8,532 s each on 8 vCPUs (AMD EPYC, Intel Xeon).", "HSE06 band edges of the host in our DFT code, 2 runs (10 atoms): 39 to 59 s each on 16 vCPUs (AMD EPYC).", "HSE06 relaxation of the host's own cell in our DFT code (10 atoms): 69 s on 8 vCPUs (AMD EPYC).", "DD-RSH-CAM single point, with a search for lower states, in our DFT code (50 atoms): 343 s on 8 vCPUs (AMD EPYC).", "DD-RSH-CAM relaxation, with a search for lower states, in our DFT code, 15 runs (50 to 51 atoms): 354 to 7,735 s each on 8 vCPUs (AMD EPYC, Intel Xeon).", "DD-RSH-CAM band edges of the host in our DFT code, 2 runs (10 atoms): 50 to 63 s each on 16 vCPUs (AMD EPYC).", "DD-RSH-CAM relaxation of the host's own cell in our DFT code (10 atoms): 66 s on 8 vCPUs (AMD EPYC).", "HSE06 relaxation, with a search for lower states, in our DFT code, 4 runs (51 atoms): 23 to 35 s each on one H100.", "HSE06 single point, with a search for lower states, in our DFT code (51 atoms): 15 s on one H100.", "DD-RSH-CAM relaxation, with a search for lower states, in our DFT code, 5 runs (50 to 51 atoms): 23 to 51 s each on one H100.", "DD-RSH-CAM single point, with a search for lower states, in our DFT code (51 atoms): 30 s on one H100.", "HSE06 single point of a reference in our DFT code (2 atoms): 29 s on 8 vCPUs (AMD EPYC).", "r²SCAN+rVV10 single point, with a search for lower states, in our DFT code, 3 runs (50 to 51 atoms): 42 to 71 s each on 8 vCPUs (AMD EPYC).", "r²SCAN+rVV10 single point of a reference in our DFT code (2 atoms): 6 s on 8 vCPUs (AMD EPYC)."]}